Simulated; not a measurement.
{"material": "Os(0001) on ZnTiO₃(0001) (ilmenite structure)", "family": "metal films on oxides and halides", "design": {"metal": "Os(0001)", "substrate": "ZnTiO3(0001)"}, "interface": "Os(0001) on ZnTiO₃(0001) (ilmenite structure)", "metal_structure": "hcp", "model": "A clean film on a clean face, at 0 K. It is strained to a common cell with at least six of its atoms to a layer, and never to a smaller one or a multiple of that, even where the two lattices match, so it usually meets the face at many different sites. The work of adhesion is the work to part them, or twice the metal's surface energy if that is less. The contact angle follows from it by the Young–Dupré equation.", "method": "r²SCAN+rVV10 with PAW at 450 eV, in the DFT code. The learned potential PET-MAD searched for the face's reconstruction and the film's placing, and DFT relaxed the lowest that it found, with the ceramic's lower half held and the film's outer layers rigid. There is no dipole correction. Each material's crystal and surface energy, and an insulator's band edges, were calculated once beforehand, and aren't among this design's timed runs.", "check_against_measurements": {"summary": "The work of adhesion was compared with published wetting, mostly read at second hand (Harding 1970, Ogino 1973, Li 1992, Gladkikh 2015, and others). Nearly all is of liquid drops, whose works were divided by 0.78, the median ratio of the liquids' measured tensions to the calculated surface energies. On 46 pairs, changes were 0.73 J/m² off, against 0.84 for predicting none, but changes of substrate alone were no better than predicting none, and Fe, Co and Ni on silica came out about 1 J/m² too low. So the least change is supported only for a change of metal. A single contact angle, fitted to all pairs, does better, at 0.60. Pairs that reacted in the laboratory were left out, though some are allowed here, such as Ti on MgO. The angle was not scored, and the height and the barrier are unchecked. Three pairs that were found later, on Y₂O₃ and BaTiO₃, were missed by 0.4 to 0.6 J/m², and leave those figures nearly as they are. Only 16 of the listed crystals were compared, so the rest are unchecked, as are films of Sb, Bi and compounds.", "properties": {"work of adhesion": {"bar": "missed, with an error in a change of 0.73 J/m² where at most 0.45 was allowed, and 73% of signs right where 80% were needed", "least_change_taken_as_resolved": "0.8 J/m²"}}, "failed": {"a work of adhesion's change between two substrates": "an error in a change of 0.68 J/m², against a bar of 0.45 and 0.60 for predicting no change"}}, "known_limit": "The work to part is the strained film's, while the metal's surface energy is the unstrained one. The contact angle, the cap on the work of adhesion and any interface energy therefore mix the two, and may be biased where the strain changes the film's area by over 5%, as it does in this cell. The size of that bias wasn't calculated.", "warnings": ["There is no Hubbard U, and no spin unless the metal is a magnet, so electrons that pass to the oxide's cations are poorly described."], "work_of_adhesion_J_per_m2": 1.23, "work_to_part_J_per_m2": 1.23, "work_to_part_before_sides_relax_J_per_m2": 1.6, "work_to_part_by_PET_MAD_J_per_m2": 0.77, "given_back_as_sides_relax_J_per_m2": {"film": 0.08, "ceramic": 0.3}, "contact_angle_degrees": 131, "metal_surface_energy_J_per_m2": 3.64, "ceramic_surface_energy_mean_of_both_faces_J_per_m2": 0.95, "first_layer_above_highest_ceramic_atom_angstrom": 2.12, "first_layer_to_nearest_ceramic_atom": {"Os–Zn": {"least_angstrom": 2.5, "mean_angstrom": 2.89, "film_atoms": 13, "film_atoms_near_the_least": 6, "near_means_within_angstrom": 0.35}, "Os–O": {"least_angstrom": 2.4, "mean_angstrom": 2.95, "film_atoms": 13, "film_atoms_near_the_least": 3, "near_means_within_angstrom": 0.35}, "Os–Ti": {"least_angstrom": 3.75, "mean_angstrom": 4.04, "film_atoms": 13, "film_atoms_near_the_least": 6, "near_means_within_angstrom": 0.35}}, "in_the_top_angstrom_of_a_cell_of_the_bare_face": "1 Zn and 3 O", "area_angstrom2": 88.7, "film_principal_strains": [0.0279, 0.0279], "angle_as_laid_between_film_shortest_in_plane_bond_and_face_shortest_repeat_degrees": 13.9, "k_mesh": [3, 3, 1], "electron_barrier_with_HSE06_edges_eV": 2.15, "ceramic_HSE06_gap_on_its_mesh_eV": 4.86, "barrier_range_over_the_middle_atoms_eV": 0.31, "barrier_definition": "The bulk's HSE06 conduction edge, lined up on the electrostatic potential at the slab's middle atoms, less the slab's r²SCAN+rVV10 Fermi level. The range is the span of those atoms' line-ups. That span is between single sites of a thin, relaxed slab, and isn't the mean's error. In 173 test designs the innermost atoms alone moved the mean by at most about 0.25 eV.", "bulk_HSE06_and_r2SCAN_edges_seconds_on_16_CPUs": 42, "crystals": ["ZnTiO₃ is indexed in R-3, with a = 5.060 Å, c = 13.821 Å, as DFT relaxed it. It started from the Materials Project's entry mp-14142, which PET-MAD relaxed first."], "structure_relaxed_by_PET_MAD": {"cell_angstrom": [[10.119, 0.0, 0.0], [-5.06, 8.764, 0.0], [0.0, 0.0, 27.26]], "elements": ["Zn", "Zn", "Zn", "Zn", "O", "O", "O", "O", "O", "O", "O", "O", "O", "O", "O", "O", "Ti", "Ti", "Ti", "Ti", "Ti", "Ti", "Ti", "Ti", "O", "O", "O", "O", "O", "O", "O", "O", "O", "O", "O", "O", "Zn", "Zn", "Zn", "Zn", "Zn", "Zn", "Zn", "Zn", "O", "O", "O", "O", "O", "O", "O", "O", "O", "O", "O", "O", "Ti", "Ti", "Ti", "Ti", "Ti", "Ti", "Ti", "Ti", "O", "O", "O", "O", "O", "O", "O", "O", "O", "O", "O", "O", "Zn", "Zn", "Zn", "Zn", "Os", "Os", "Os", "Os", "Os", "Os", "Os", "Os", "Os", "Os", "Os", "Os", "Os", "Os", "Os", "Os", "Os", "Os", "Os", "Os", "Os", "Os", "Os", "Os", "Os", "Os", "Os", "Os", "Os", "Os", "Os", "Os", "Os", "Os", "Os", "Os", "Os", "Os", "Os", "Os", "Os", "Os", "Os", "Os", "Os", "Os", "Os", "Os", "Os", "Os", "Os", "Os"], "positions_angstrom": [[0.001, 0.003, 5.5], [-2.529, 4.385, 5.5], [5.06, 0.003, 5.5], [2.53, 4.385, 5.5], [0.886, 1.63, 5.746], [-1.644, 6.012, 5.746], [5.946, 1.63, 5.746], [3.416, 6.012, 5.746], [0.681, 4.337, 5.747], [-1.849, 8.719, 5.747], [5.741, 4.337, 5.747], [3.211, 8.719, 5.747], [-1.561, 2.807, 5.749], [-4.091, 7.189, 5.749], [3.498, 2.807, 5.749], [0.969, 7.189, 5.749], [2.531, 1.464, 6.578], [0.001, 5.846, 6.578], [7.59, 1.464, 6.578], [5.06, 5.846, 6.578], [-0.0, 2.924, 7.065], [-2.53, 7.306, 7.065], [5.059, 2.924, 7.065], [2.53, 7.306, 7.065], [1.673, 2.784, 7.934], [-0.857, 7.166, 7.934], [6.732, 2.784, 7.934], [4.202, 7.166, 7.934], [4.108, 1.545, 7.933], [1.578, 5.926, 7.933], [9.168, 1.545, 7.933], [6.638, 5.926, 7.933], [1.817, 0.059, 7.935], [-0.713, 4.441, 7.935], [6.876, 0.059, 7.935], [4.347, 4.441, 7.935], [0.0, 0.0, 8.788], [-2.53, 4.382, 8.788], [5.06, 0.0, 8.788], [2.53, 4.382, 8.788], [2.534, 1.464, 9.505], [-0.013, 5.842, 9.508], [7.588, 1.472, 9.509], [5.067, 5.831, 9.511], [-1.711, 3.065, 10.475], [-4.158, 7.39, 10.402], [3.394, 3.077, 10.373], [0.858, 7.478, 10.324], [0.708, 1.404, 10.367], [-1.806, 5.74, 10.485], [5.79, 1.464, 10.412], [3.217, 5.774, 10.328], [0.892, 4.291, 10.406], [-1.57, 8.664, 10.366], [6.038, 4.322, 10.485], [3.514, 8.664, 10.324], [-0.001, 2.876, 11.282], [-2.489, 7.324, 11.287], [5.015, 2.939, 11.3], [2.526, 7.306, 11.191], [5.063, 8.736, 11.678], [7.578, 4.374, 11.798], [0.013, 8.773, 11.69], [2.511, 4.396, 11.687], [-0.938, 4.077, 12.791], [-3.385, 8.612, 12.521], [4.153, 4.315, 12.548], [1.665, 8.624, 12.496], [1.572, 3.012, 12.522], [-0.877, 7.383, 12.53], [6.53, 3.124, 12.793], [4.103, 7.393, 12.494], [-0.741, 1.44, 12.525], [-3.086, 5.893, 12.806], [4.327, 1.512, 12.524], [1.817, 5.906, 12.489], [2.508, 1.454, 13.213], [0.016, 5.729, 13.098], [7.513, 1.493, 13.107], [5.124, 5.917, 13.139], [4.075, 12.626, 15.3], [5.985, 10.594, 15.408], [6.791, 13.286, 15.389], [7.158, 5.892, 15.293], [7.93, 8.562, 15.402], [8.737, 11.254, 15.41], [14.48, 5.112, 15.424], [9.86, 6.639, 15.441], [10.669, 9.219, 15.391], [11.439, 11.923, 15.299], [12.612, 7.217, 15.412], [3.362, 9.889, 15.442], [5.192, 7.912, 15.389], [4.44, 11.089, 17.461], [6.377, 9.012, 17.448], [7.165, 11.716, 17.447], [2.493, 13.062, 17.376], [8.282, 6.974, 17.46], [9.114, 9.679, 17.448], [9.929, 12.363, 17.46], [10.261, 4.967, 17.423], [11.078, 7.689, 17.474], [11.836, 10.382, 17.423], [12.974, 5.649, 17.467], [13.785, 8.309, 17.475], [5.614, 6.302, 17.413], [4.049, 12.61, 19.604], [5.995, 10.588, 19.604], [6.773, 13.284, 19.604], [7.162, 5.869, 19.604], [7.941, 8.566, 19.604], [8.719, 11.262, 19.604], [14.557, 5.195, 19.604], [9.887, 6.543, 19.604], [10.665, 9.24, 19.604], [11.444, 11.936, 19.604], [12.611, 7.218, 19.604], [3.27, 9.914, 19.604], [5.216, 7.892, 19.604], [4.438, 11.037, 21.76], [6.384, 9.015, 21.76], [7.162, 11.712, 21.76], [2.492, 13.06, 21.76], [8.33, 6.993, 21.76], [9.108, 9.689, 21.76], [9.887, 12.386, 21.76], [10.276, 4.97, 21.76], [11.054, 7.667, 21.76], [11.833, 10.363, 21.76], [13.0, 5.644, 21.76], [13.779, 8.341, 21.76], [5.606, 6.319, 21.76]]}, "structure_relaxed_by_DFT": {"cell_angstrom": [[10.119, 0.0, 0.0], [-5.06, 8.764, 0.0], [0.0, 0.0, 27.26]], "elements": ["Zn", "Zn", "Zn", "Zn", "O", "O", "O", "O", "O", "O", "O", "O", "O", "O", "O", "O", "Ti", "Ti", "Ti", "Ti", "Ti", "Ti", "Ti", "Ti", "O", "O", "O", "O", "O", "O", "O", "O", "O", "O", "O", "O", "Zn", "Zn", "Zn", "Zn", "Zn", "Zn", "Zn", "Zn", "O", "O", "O", "O", "O", "O", "O", "O", "O", "O", "O", "O", "Ti", "Ti", "Ti", "Ti", "Ti", "Ti", "Ti", "Ti", "O", "O", "O", "O", "O", "O", "O", "O", "O", "O", "O", "O", "Zn", "Zn", "Zn", "Zn", "Os", "Os", "Os", "Os", "Os", "Os", "Os", "Os", "Os", "Os", "Os", "Os", "Os", "Os", "Os", "Os", "Os", "Os", "Os", "Os", "Os", "Os", "Os", "Os", "Os", "Os", "Os", "Os", "Os", "Os", "Os", "Os", "Os", "Os", "Os", "Os", "Os", "Os", "Os", "Os", "Os", "Os", "Os", "Os", "Os", "Os", "Os", "Os", "Os", "Os", "Os", "Os"], "positions_angstrom": [[0.001, 0.003, 5.5], [-2.529, 4.385, 5.5], [5.06, 0.003, 5.5], [2.53, 4.385, 5.5], [0.886, 1.63, 5.746], [-1.644, 6.012, 5.746], [5.946, 1.63, 5.746], [3.416, 6.012, 5.746], [0.681, 4.337, 5.747], [-1.849, 8.719, 5.747], [5.741, 4.337, 5.747], [3.211, 8.719, 5.747], [-1.561, 2.807, 5.749], [-4.091, 7.189, 5.749], [3.498, 2.807, 5.749], [0.969, 7.189, 5.749], [2.531, 1.464, 6.578], [0.001, 5.846, 6.578], [7.59, 1.464, 6.578], [5.06, 5.846, 6.578], [-0.0, 2.924, 7.065], [-2.53, 7.306, 7.065], [5.059, 2.924, 7.065], [2.53, 7.306, 7.065], [1.673, 2.784, 7.934], [-0.857, 7.166, 7.934], [6.732, 2.784, 7.934], [4.202, 7.166, 7.934], [4.108, 1.545, 7.933], [1.578, 5.926, 7.933], [9.168, 1.545, 7.933], [6.638, 5.926, 7.933], [1.817, 0.059, 7.935], [-0.713, 4.441, 7.935], [6.876, 0.059, 7.935], [4.347, 4.441, 7.935], [0.0, 0.0, 8.788], [-2.53, 4.382, 8.788], [5.06, 0.0, 8.788], [2.53, 4.382, 8.788], [2.534, 1.468, 9.497], [-0.019, 5.843, 9.513], [7.593, 1.48, 9.514], [5.07, 5.824, 9.515], [-1.71, 3.074, 10.482], [-4.159, 7.392, 10.377], [3.398, 3.079, 10.353], [0.858, 7.48, 10.296], [0.71, 1.411, 10.343], [-1.812, 5.737, 10.488], [5.789, 1.47, 10.388], [3.217, 5.776, 10.299], [0.895, 4.293, 10.386], [-1.573, 8.668, 10.337], [6.047, 4.322, 10.489], [3.514, 8.67, 10.298], [0.011, 2.873, 11.288], [-2.486, 7.338, 11.282], [5.008, 2.939, 11.303], [2.527, 7.307, 11.183], [5.066, 8.743, 11.639], [7.583, 4.376, 11.796], [0.012, 8.78, 11.649], [2.514, 4.398, 11.654], [-0.94, 4.081, 12.807], [-3.391, 8.606, 12.495], [4.154, 4.312, 12.518], [1.654, 8.617, 12.463], [1.573, 3.024, 12.505], [-0.893, 7.401, 12.488], [6.531, 3.128, 12.809], [4.097, 7.408, 12.458], [-0.722, 1.449, 12.492], [-3.08, 5.889, 12.826], [4.336, 1.514, 12.502], [1.832, 5.911, 12.454], [2.511, 1.45, 13.2], [0.022, 5.763, 13.046], [7.529, 1.478, 13.058], [5.112, 5.924, 13.089], [4.072, 12.624, 15.23], [5.994, 10.58, 15.351], [6.792, 13.289, 15.335], [7.163, 5.891, 15.22], [7.936, 8.57, 15.344], [8.718, 11.256, 15.352], [14.491, 5.123, 15.361], [9.871, 6.604, 15.386], [10.665, 9.21, 15.334], [11.442, 11.92, 15.222], [12.606, 7.216, 15.338], [3.342, 9.89, 15.383], [5.182, 7.918, 15.329], [4.433, 11.07, 17.388], [6.381, 9.01, 17.37], [7.163, 11.71, 17.373], [2.489, 13.061, 17.304], [8.299, 6.975, 17.389], [9.109, 9.685, 17.37], [9.919, 12.372, 17.388], [10.262, 4.966, 17.358], [11.063, 7.672, 17.388], [11.837, 10.377, 17.355], [12.992, 5.646, 17.38], [13.78, 8.325, 17.39], [5.611, 6.303, 17.346], [4.048, 12.609, 19.481], [5.994, 10.586, 19.481], [6.772, 13.283, 19.481], [7.161, 5.868, 19.481], [7.94, 8.564, 19.481], [8.718, 11.26, 19.481], [14.556, 5.193, 19.481], [9.886, 6.542, 19.481], [10.664, 9.238, 19.481], [11.443, 11.935, 19.481], [12.61, 7.216, 19.481], [3.269, 9.912, 19.481], [5.215, 7.89, 19.481], [4.437, 11.036, 21.637], [6.383, 9.013, 21.637], [7.161, 11.71, 21.637], [2.491, 13.058, 21.637], [8.329, 6.991, 21.637], [9.107, 9.688, 21.637], [9.886, 12.384, 21.637], [10.275, 4.969, 21.637], [11.053, 7.665, 21.637], [11.832, 10.362, 21.637], [12.999, 5.643, 21.637], [13.778, 8.339, 21.637], [5.605, 6.317, 21.637]]}, "notes_on_the_results": {"warnings": ["The ceramic's top, from which the height is taken, is at its highest Zn, and 0.41 Å above the bare face's. Of the atoms in its outer 1 Å, 4 of 4 Zn have risen by 0.26 to 0.41 Å and 3 of 12 O have risen by 0.26 to 0.28 Å. The rest have kept their heights within 0.1 Å."]}, "run_times": ["search of a film's placings with PET-MAD (132 atoms): 62 s on 16 vCPUs (AMD EPYC).", "r²SCAN+rVV10 relaxation of a slab, 5 runs (52 to 132 atoms): 49 to 437 s each on 16 vCPUs (AMD EPYC, Intel Xeon).", "r²SCAN+rVV10 levels of a slab (132 atoms): 105 s on 16 vCPUs (Intel Xeon)."]}